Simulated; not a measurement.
{"formula": "Ga2O3", "space_group": "C2/m", "property": "a dopant's or impurity's charge states, levels and formation energy", "of": {"defect": "interstitial Cl"}, "series": ["Guests between the atoms in Ga2O3 (C2/m)", "Cl between the atoms in different crystals"], "results": {"r²SCAN": {"method": {"name": "r²SCAN supercell at one k-point, searched from several starting structures in PBEsol, corrected for its size, and set against HSE06's band edges, with the energies of the states that are stable or nearly so from a larger supercell of 160 atoms", "program": "VASP 6.6.1 for the supercells and the alignment of the band edges, and our DFT code for the host's permittivities, gap in HSE06 and competing phases, with our own scripts for the search, the relaxations and the size correction", "known_error": "As it's run here, against 10 measured levels of interstitials (all in Si or Ge), this method was 0.08 eV off on average, or 7% of the gap (18% at worst), where guessing mid-gap is 27% off. Any that it didn't find in the gap (2) count as at its edge. That passed our mark. The tests of the method as it's run here weren't blind: the calculation, and our rules for which values count, were refined after results on those cases had been seen, though nothing was fitted to them. Formation energies were checked only for 8 interstitial 3d metals in Si, and were 0.43 eV (16%) from measured ones on average, and mostly too low.", "formation_energies": "They are VASP's, all lowered by 0.07 eV, which is our DFT code's difference from it on single points at a charge of +1, each with its own elements. That is because VASP's PAW files here are lighter."}, "values": {"host_band_gap_in_HSE06_eV": 4.2, "stable_charges": [3, 2, 1, -1], "further_charges_may_be_stable": true, "transition_levels": [{"charges": "+3/+2", "above_valence_band_eV": 0.43, "below_conduction_band_eV": 3.77}, {"charges": "+2/+1", "above_valence_band_eV": 0.55, "below_conduction_band_eV": 3.64}, {"charges": "+1/-1", "above_valence_band_eV": 2.79, "below_conduction_band_eV": 1.4}], "formation_energy_with_fermi_level_at_valence_band_top_eV": {"+3": 2.05, "+2": 2.48, "+1": 3.03, "0": 6.15, "-1": 8.61}, "formation_energy_with_fermi_level_in_mid_gap_eV": 5.12, "growth_for_these_energies": {"favours_the_defect": "most", "chemical_potentials_from_elements_at_0_K_eV": {"Cl": -1.2}, "in_equilibrium_with": ["Cl₂ gas at 1000 K and 1 bar"]}, "unpaired_electrons": {"+3": 0, "+2": 1, "+1": 0, "-1": 0}, "capture_of_a_carrier": {"charge_before": -1, "captures": "hole", "zero_phonon_line_eV": 2.47, "relaxation_energy_eV": null, "mean_phonon_energy_meV": null, "huang_rhys_factor": null, "classical_barrier_to_nonradiative_capture_eV": null, "emission_peak_if_radiative_eV": null, "emission_width_at_300_K_eV": null}}, "bader_charges": {"method": "Bader's partition of r²SCAN's density in our DFT code, on VASP's structures and spins, in units of e. They are usually much smaller than formal charges.", "by_the_cell's_charge": {"+3": {"guest": 1.04, "nearest_neighbours": [{"element": "O", "count": 2, "mean_charge": -0.93, "in_the_perfect_crystal": -1.33}]}, "+2": {"guest": 0.51, "nearest_neighbours": [{"element": "O", "count": 1, "mean_charge": -0.87, "in_the_perfect_crystal": -1.33}]}, "+1": {"guest": 0.06, "nearest_neighbours": [{"element": "O", "count": 2, "mean_charge": -1.09, "in_the_perfect_crystal": -1.33}]}, "−1": {"guest": -0.69, "nearest_neighbours": [{"element": "Ga", "count": 6, "mean_charge": 1.98, "in_the_perfect_crystal": 1.99}, {"element": "O", "count": 5, "mean_charge": -1.32, "in_the_perfect_crystal": -1.33}]}}}, "second_code": {"method": "Our DFT code repeated the stable states in r²SCAN as single points on VASP's structures and spins, with its own PAW files and its own energies of the elements. It then searched each for a lower electronic state, with the spin free and the atoms held. The structures, the band edges, any change in a larger supercell and any hydrogen-like estimate are taken from the first calculation, so those aren't checked.", "levels_above_valence_band": {"(+3/+2)": {"VASP_eV": 0.43, "dft_eV": 0.48, "difference_as_percent_of_the_gap": 1.3}, "(+2/+1)": {"VASP_eV": 0.55, "dft_eV": 0.53, "difference_as_percent_of_the_gap": -0.5}, "(+1/−1)": {"VASP_eV": 2.79, "dft_eV": 2.8, "difference_as_percent_of_the_gap": 0.2}}, "formation_energy_from_the_elements_in_mid_gap": {"VASP_eV": 4.0, "dft_eV": 3.92, "difference_as_percent": -1.8}, "search_by_charge": {"+3": "It found no state more than 0.05 eV lower.", "+2": "It found no state more than 0.05 eV lower.", "+1": "It found no state more than 0.05 eV lower.", "−1": "It found no state more than 0.05 eV lower."}}, "g0w0": {"method": "Our DFT code ran G₀W₀ from r²SCAN, without spin–orbit coupling, on the host's own cell, with a k-mesh of 5×3×5, and on the defect's closed shells, with the supercell's 80 sites and one k-point. A closed shell's quasiparticle gives the level with the atoms held, and our own code corrects that for the cell's size, taking its charge as a point. VASP's energy of the relaxation that follows is added where an electron leaves, and subtracted where one arrives. A level that takes several electrons at once is the mean of its steps. These levels weren't converged in the cell's size or checked against measurements, and a d or f level can depend strongly on the functional from which G₀W₀ starts.", "host's_gap_eV": 4.91, "levels": {"(+3/+2)": {"r²SCAN's_level_as_percent_of_HSE06's_gap": 10, "G₀W₀'s_level_above_its_valence_band_eV": 0.73, "as_percent_of_its_gap": 15, "steps": [{"from_charge": 3, "to_charge": 2, "G₀W₀'s_level_with_the_atoms_held_eV": 3.66, "r²SCAN's_relaxation_energy_eV": 2.98, "change_in_a_larger_supercell_eV": 0.05}]}}}}, "HSE06": {"method": {"name": "HSE06 supercell at one k-point, with the atoms relaxed from where r²SCAN left them after a search in PBEsol, and corrected for its size, with r²SCAN's changes of energy in a larger supercell of 160 atoms", "program": "Our DFT code, after the semilocal runs in VASP 6.6.1, with our own scripts for the search, the relaxations and the size correction", "known_error": "As it's run here, against 9 measured levels of interstitials (all in Si or Ge), this method was 0.13 eV off on average, or 12% of the gap (28% at worst), where guessing mid-gap is 26% off. Any that it didn't find in the gap (2) count as at its edge. That missed our pass mark, since it lacked over a fifth of the levels. It gave no value for 1 more. The tests of the method as it's run here weren't blind: the calculation, and our rules for which values count, were refined after results on those cases had been seen, though nothing was fitted to them."}, "values": {"host_band_gap_eV": 4.21, "stable_charges": [3, 1, -1], "further_charges_may_be_stable": true, "transition_levels": [{"charges": "+3/+1", "above_valence_band_eV": 0.59, "below_conduction_band_eV": 3.62}, {"charges": "+1/-1", "above_valence_band_eV": 2.82, "below_conduction_band_eV": 1.39}]}}, "DD-RSH-CAM": {"method": {"name": "DD-RSH-CAM supercell at one k-point, with the atoms relaxed from where r²SCAN left them after a search in PBEsol, and corrected for its size, with r²SCAN's changes of energy in a larger supercell of 160 atoms", "program": "Our DFT code, after the semilocal runs in VASP 6.6.1, with our own scripts for the search, the relaxations and the size correction", "known_error": "As it's run here, against 9 measured levels of interstitials (all in Si or Ge), this method was 0.23 eV off on average, or 20% of the gap (54% at worst), and mostly too high, where guessing mid-gap is 26% off. Any that it didn't find in the gap (2) count as at its edge. That missed our pass mark, since it lacked over a fifth of the levels. It gave no value for 1 more. The tests of the method as it's run here weren't blind: the calculation, and our rules for which values count, were refined after results on those cases had been seen, though nothing was fitted to them."}, "values": {"host_band_gap_eV": 5.72, "stable_charges": [3, 1, -1], "further_charges_may_be_stable": true, "transition_levels": [{"charges": "+3/+1", "above_valence_band_eV": 1.68, "below_conduction_band_eV": 4.04}, {"charges": "+1/-1", "above_valence_band_eV": 3.82, "below_conduction_band_eV": 1.9}]}}}, "formation_energy_from_the_elements_in_mid_gap": {"about": "The guest comes from its element at 0 K, and any atom that it replaces returns to its own, so no compound limits their chemical potentials. The Fermi level is in the middle of HSE06's gap, and each method has its own lowest charge there. The elements have r²SCAN's structures and magnetic orders in each method, but for weak moments and moves worth under 0.05 eV, and any change that r²SCAN found in a larger supercell is added in each. Unless it's noted otherwise, the r²SCAN and rev-vdW-DF2 values are VASP's, shifted by our DFT code's difference from it on single points in r²SCAN. The HSE06 value comes from the same code and supercells as its levels, with no dispersion forces. The rev-vdW-DF2 value comes from single points in VASP on r²SCAN's structures and spins, at each charge within 0.5 eV of the lowest in r²SCAN. HSE06's and rev-vdW-DF2's formation energies haven't been checked against measurements.", "r²SCAN": {"program": "VASP, shifted towards our DFT code", "charge": 1, "energy_eV": 3.92}, "HSE06": {"program": "our DFT code", "charge": 1, "energy_eV": 4.17, "by_charge_with_fermi_level_at_valence_band_top_eV": {"+3": 0.9, "+1": 2.07, "−1": 7.71}}, "rev-vdW-DF2": {"program": "VASP, shifted towards our DFT code", "charge": 1, "energy_eV": 3.63}, "agreement": {"on_the_sign": "they agree", "spread_eV": 0.54, "spread_as_percent_of_the_mean_size": 14}}, "explaining_quantities": {"about": "These are for the first supercell, and the charges that came out stable, except those whose energy is only an estimate. Each functional relaxes from the last one's structure, and stops once it's predicted to gain under 8 meV more (16 in r²SCAN, after its first step), so distances may be a few hundredths of an Å off its own minimum, or still the last one's. One k-point can split bonds that should be equal, by as much as 6% for a soft centre in a narrow gap, and so a splitting of that size doesn't show a real distortion. A guest's move off its site may be false too. Orbitals are Kohn–Sham ones at the supercell's one k-point, which misses the band edges, and count from that functional's own valence-band top with no correction for the cell's charge, so they aren't transition levels. The nearest atoms needn't all be bonded.", "host_band_edges_on_r²SCAN's_structure_with_the_mean_potentials_aligned": {"r²SCAN": {"valence_band_top_eV": 0.0, "conduction_band_bottom_eV": 3.0}, "HSE06": {"valence_band_top_eV": -0.86, "conduction_band_bottom_eV": 3.34}}, "host_static_permittivity_in_r²SCAN_principal_values": [10.1, 10.5, 12.4], "r²SCAN": {"moments_and_shares": "within VASP's atomic spheres", "by_charge": {"+3": {"nearest_atoms_Å": {"O": [1.53, 1.71, 2.28, 2.67]}, "largest_move_of_a_host_atom_Å": 1.46, "the_cell's_moment_μB": 0, "highest_filled_orbital": {"eV": -0.03, "percent_on_the_guest": 3}, "lowest_empty_orbital": {"eV": 2.48, "percent_on_the_guest": 38}}, "+2": {"nearest_atoms_Å": {"O": [1.59, 2.12, 2.51, 2.71]}, "largest_move_of_a_host_atom_Å": 1.32, "the_cell's_moment_μB": 1, "moment_on_the_guest_μB": 0.3, "highest_filled_orbital": {"eV": 0.05, "percent_on_the_guest": 15}, "lowest_empty_orbital": {"eV": 0.74}}, "+1": {"nearest_atoms_Å": {"O": [1.86, 1.88], "Ga": [2.45, 2.47]}, "largest_move_of_a_host_atom_Å": 0.43, "the_cell's_moment_μB": 0, "highest_filled_orbital": {"eV": -0.06, "percent_on_the_guest": 6}, "lowest_empty_orbital": {"eV": 3.81, "percent_on_the_guest": 4}}, "-1": {"nearest_atoms_Å": {"O": [2.35, 2.51, 2.52, 2.65, 2.67, 2.9], "Ga": [2.36, 2.4, 2.47, 2.65, 2.68, 2.82]}, "largest_move_of_a_host_atom_Å": 1.22, "the_cell's_moment_μB": 0, "highest_filled_orbital": {"eV": 0.82, "percent_on_the_guest": 27}, "lowest_empty_orbital": {"eV": 3.97, "percent_on_the_guest": 1}}}}, "HSE06": {"moments_and_shares": "Hirshfeld's and Voronoi's, in our DFT code", "by_charge": {"+3": {"nearest_atoms_Å": {"O": [1.52, 1.62, 2.33, 2.68]}, "largest_move_of_a_host_atom_Å": 1.44, "the_cell's_moment_μB": 0, "highest_filled_orbital": {"eV": 0.03, "percent_on_the_guest": 21}, "lowest_empty_orbital": {"eV": 4.65, "percent_on_the_guest": 26}}, "+1": {"nearest_atoms_Å": {"O": [1.83, 1.86], "Ga": [2.45, 2.46]}, "largest_move_of_a_host_atom_Å": 0.38, "the_cell's_moment_μB": 0, "highest_filled_orbital": {"eV": 0.1, "percent_on_the_guest": 32}, "lowest_empty_orbital": {"eV": 5.07, "percent_on_the_guest": 2}}, "-1": {"nearest_atoms_Å": {"O": [2.34, 2.53, 2.53, 2.64, 2.66, 2.9], "Ga": [2.37, 2.4, 2.47, 2.67, 2.69, 2.82]}, "largest_move_of_a_host_atom_Å": 1.19, "the_cell's_moment_μB": 0, "highest_filled_orbital": {"eV": 1.0, "percent_on_the_guest": 31}, "lowest_empty_orbital": {"eV": 5.18, "percent_on_the_guest": 1}}}}, "DD-RSH-CAM": {"moments_and_shares": "Hirshfeld's and Voronoi's, in our DFT code", "by_charge": {"+3": {"nearest_atoms_Å": {"O": [1.5, 1.59, 2.35, 2.7]}, "largest_move_of_a_host_atom_Å": 1.44, "the_cell's_moment_μB": 0, "highest_filled_orbital": {"eV": 0.13, "percent_on_the_guest": 28}, "lowest_empty_orbital": {"eV": 6.39, "percent_on_the_guest": 13}}, "+1": {"nearest_atoms_Å": {"O": [1.81, 1.84], "Ga": [2.43, 2.44]}, "largest_move_of_a_host_atom_Å": 0.31, "the_cell's_moment_μB": 0, "highest_filled_orbital": {"eV": 0.17, "percent_on_the_guest": 34}, "lowest_empty_orbital": {"eV": 6.63, "percent_on_the_guest": 2}}, "-1": {"nearest_atoms_Å": {"O": [2.34, 2.54, 2.54, 2.65, 2.66, 2.89], "Ga": [2.37, 2.4, 2.46, 2.7, 2.71, 2.82]}, "largest_move_of_a_host_atom_Å": 1.13, "the_cell's_moment_μB": 0, "highest_filled_orbital": {"eV": 1.16, "percent_on_the_guest": 34}, "lowest_empty_orbital": {"eV": 6.74, "percent_on_the_guest": 1}}}}}, "structure": {"host": {"relaxed_in": "r²SCAN", "relaxed_by": "our DFT code", "cell": {"a": 12.256, "b": 3.04, "c": 5.809, "beta": 103.81}, "sites": [["Ga", "4i", 0.0905, 0, 0.2948], ["Ga", "4i", 0.3413, 0, 0.1856], ["O", "4i", 0.1642, 0, 0.6091], ["O", "4i", 0.1733, 0, 0.0635], ["O", "4i", 0.4963, 0, 0.7562]], "starting_structure": "a measured one from the Crystallography Open Database"}, "defect_in_r²SCAN": {"supercell_vectors_Å": [[7.517, 1.52, -5.638], [-6.128, 7.599, -0.002], [4.74, 7.599, 5.643]], "the_16_nearest_atoms_from_the_guest_by_charge_Å": {"+3": [["O", -0.63, -0.3, 1.36], ["O", 1.54, 0.73, 0.05], ["O", 0.16, -0.47, -2.23], ["O", -2.25, 1.04, -1.0], ["Ga", -1.73, -0.45, -2.01], ["O", 1.82, -2.0, -0.21], ["Ga", 2.3, -0.61, -1.49], ["Ga", -1.17, 2.51, -0.66], ["O", -0.69, 2.55, 1.13], ["Ga", -1.16, 1.23, 2.48], ["O", -2.17, -1.9, -0.95], ["Ga", 2.27, 1.05, 1.88], ["O", 0.21, 2.47, -1.96], ["O", 0.83, 1.1, 3.01], ["Ga", -1.06, -2.1, 2.38], ["Ga", 2.22, -2.01, 1.58]], "+2": [["O", -1.26, 0.54, 0.81], ["O", 1.8, -1.01, -0.48], ["O", 0.08, 0.49, -2.46], ["O", 1.74, 2.01, -0.52], ["Ga", -1.29, -1.18, 2.12], ["Ga", 2.18, -1.04, 1.37], ["Ga", 2.15, 0.54, -1.74], ["O", 0.72, -1.05, 2.54], ["O", -0.89, -2.57, 0.81], ["O", -2.34, -1.02, -1.31], ["Ga", -1.78, 0.49, -2.21], ["Ga", -1.28, -2.5, -0.99], ["Ga", -1.21, 2.11, 2.03], ["Ga", 2.11, 2.03, 1.28], ["O", 0.73, 1.97, 2.55], ["O", -2.32, 1.98, -1.28]], "+1": [["O", -1.59, 0.78, 0.55], ["O", 1.61, -0.8, -0.57], ["Ga", -1.82, 0.77, -1.44], ["Ga", 1.87, -0.8, 1.4], ["Ga", -1.65, -0.88, 1.91], ["Ga", 1.7, 0.84, -1.91], ["O", 0.37, -0.83, 2.54], ["O", -0.32, 0.8, -2.56], ["O", 1.33, 2.3, -0.68], ["O", -1.28, -2.33, 0.66], ["Ga", 1.7, 2.28, 1.12], ["Ga", -1.66, -2.31, -1.13], ["O", -2.69, -0.82, -1.5], ["O", 2.73, 0.79, 1.49], ["O", 0.34, 2.22, 2.41], ["O", -0.3, -2.25, -2.42]], "-1": [["O", 2.35, -0.04, -0.2], ["Ga", 1.72, -0.02, 1.62], ["Ga", -1.76, 1.45, -0.75], ["Ga", -1.76, -1.58, -0.72], ["O", -1.63, 1.57, 1.1], ["O", -1.51, -1.67, 1.11], ["Ga", 1.67, 1.51, -1.39], ["O", -0.42, 1.54, -2.12], ["O", -0.43, -1.61, -2.09], ["Ga", 1.68, -1.57, -1.38], ["Ga", -1.71, -0.06, 2.24], ["O", 0.27, -0.03, 2.89], ["O", -2.77, -0.07, -1.09], ["O", 1.66, -0.04, -2.72], ["O", 1.18, 2.96, -0.21], ["O", 1.19, -3.01, -0.19]]}}}, "notes": {"on all the methods": ["Charges from +3 to −1 were calculated, in a supercell of 80 atoms whose images lie 9.5 Å apart. There, at one mean-value k-point, away from Γ, VASP relaxed 114 defect structures with PBEsol, and then, with r²SCAN, the best at each charge that the defect held. A relaxation stops, often at its first step in the second functional, once it is predicted to gain under 4 meV more in the first or 8 meV in the second (16 after its first step), and that gain is counted. One that runs out of steps may have up to 50 meV left. The size correction (after Kumagai and Oba) uses a static permittivity of 10.1 to 12.5 by axis. Of the structures in PBEsol, 60 began from random places, at charges of +3, +2, +1, 0 and −1, and seven of these came to no usable end. Where PBEsol left other forms near the best there, the lowest few were relaxed in r²SCAN too. Last, eight in PBEsol began from the best structure of a nearby charge. That stage, with its finds carried to nearby charges, lowered the first supercell's own state by 0.07 eV at +2 and 0.07 eV at 0. Since the first supercell's size can decide between close structures, three more of them, at charges of +3 and +2, were relaxed in r²SCAN in a larger one too. No clearly lower state came of that.", "Only its likeliest places and some random ones were calculated, so a lower one may have been missed.", "A guest that takes a host atom's site, and leaves that atom between the others, can count as this defect too, but the search often misses such forms. The values aren't compared with those of the two as separate defects, which may cost less.", "Only the nearest neighbours are listed, so longer bonds may be left out.", "Every value leaves out spin–orbit coupling, which in r²SCAN hardly changes the host's gap.", "The host was relaxed with its symmetry kept. On a coarser k-mesh that both codes took, VASP's gap with the supercell's PAW files differs from our DFT code's in HSE06 by −0.022 eV (−0.5%), and in DD-RSH-CAM by −0.020 eV (−0.4%).", "DD-RSH-CAM's share of exact exchange comes from the electronic permittivity in r²SCAN, and wasn't made self-consistent. Fitted to the screening in the random-phase approximation on r²SCAN's bands, its inverse range is 1.48 Å⁻¹.", "The search can still miss a lower structure. In 91 settled defects of a random sample, twelve further random starting structures at each charge that they held lowered the least energy at some Fermi level by over 0.1 eV in 11, in r²SCAN's first supercell. The median of those falls was 0.4 eV (17% of the gap), and the largest 1.9 eV. Counting unstable charges too, 27 of 424 states fell by over 0.1 eV. This record's values include no such further random structures.", "At a charge of +2 and 0, the stage with random starts replaced the search's earlier state, for a gain of under 0.5 eV. That earlier state may not have gone on to any larger supercell or hybrid, where it could be the lower. ", "To scale any error here, 0.1 eV is 2.4% of this crystal's gap in HSE06. The tests and other runs of ours that the methods' notes cite mostly used earlier builds of the programs."], "on r²SCAN": ["Aligned by the mean electrostatic potential, HSE06's valence-band top lies 0.86 eV below r²SCAN's, and its conduction-band bottom 0.34 eV above r²SCAN's, whose gap is 3.00 eV with the supercell's settings. Unless it is said below, a deep level stays put while those edges move, so its depth changes by that edge's shift.", "With r²SCAN, VASP also relaxed the states that are stable or nearly so in a larger supercell, of 160 atoms whose images lie 12.2 Å apart, and corrected them likewise. That changed their energies by +0.10 eV at +3, +0.15 eV at +2, +0.01 eV at +1, −0.06 eV at 0 and −0.10 eV at −1. The results include those changes, while the structures and the relaxation that follows a capture are the first cell's. Any other charge takes the change of the nearest one that was repeated. Counting from the valence-band top, the first cell alone gave (+3/+2) at 0.38 eV; (+2/+1) at 0.70 eV; (+1/−1) at 2.85 eV. A still larger cell might move (+2/+1) by up to as much again, either way.", "The level (+1/−1) takes more than one electron at once (negative U), and there the charge 0 lies 0.33 eV higher.", "At a charge of −1, it has 5 O at 2.35 to 2.67 Å and 6 Ga at 2.36 to 2.82 Å, and one O atom has moved 1.2 Å away from it. At a charge of +1, it has 2 O at 1.86 to 1.88 Å. At a charge of +2, with one unpaired electron and 60% of the atoms' spin on one Cl and one O, it has 1 O at 1.59 Å, and one Ga atom has moved 1.3 Å away from it. At a charge of +3, it has 2 O at 1.53 to 1.71 Å, and one Ga atom has moved 1.5 Å away from it.", "From its element at 0 K, whatever else that would form, it costs 1.20 eV less.", "At a charge of −1 the defect can capture a hole from the valence-band top, which frees 2.47 eV. The atoms then move, by 6.3 amu^½ Å in mass-weighted distance. Any error in HSE06's gap passes into these energies. This capture is at the level (0/−1), 2.47 eV above the valence-band top and 1.73 eV below the conduction-band bottom. That isn't among the levels above, since the state at a charge of 0 misses being stable by 0.33 eV where it comes nearest. In that state, with one unpaired electron and 73% of the atoms' spin on one O and one Cl, it has 3 O at 2.17 to 2.61 Å and 3 Ga at 2.35 to 2.55 Å, and one O atom has moved 1.2 Å away from it. With the atoms held, the captured hole's level lies near its band as the supercell's own run has that, which needn't be at the edge from which these energies count. So it may be mixed with that band's states, which would weaken the forces, and the relaxation energy, the phonons' energy, the Huang–Rhys factor, the barrier and any emission aren't settled. The hole is taken from its band's edge, though by this method it first traps itself in this crystal, by 0.68 eV, which would lower the zero-phonon line by as much. In our tests of an earlier version of this method in GaN, emission peaks were 0.15 to 0.9 eV too low, or 4 to 26% of its gap.", "The search stops at a charge of +3, though the defect may have more electrons to lose. So a level may be missing, and the formation energy too high where the Fermi level is low.", "Cl₂ is taken as no richer than at 1000 K and 1 bar, and all else is at 0 K.", "The size correction reaches 2.0 eV in the first supercell, so the energy at a charge of +3 is less sure. The level (+3/+2) lies inside r²SCAN's own valence band, and would leave the gap if it moved with that edge to HSE06's. The level (+2/+1) lies inside r²SCAN's own valence band, and would leave the gap if it moved with that edge to HSE06's. By this method, the last hole at a charge of +3 and +2 is bound hardly more deeply, if at all, than one that traps itself in the perfect crystal, which gains 0.68 eV with its self-interaction avoided. So it may belong or pass to the host, and those charges may not be stable. The charge +2 is stable by only 0.06 eV, which is within this method's error, so it may not be stable at all. HSE06 often makes so wide a gap too narrow, by a few tenths of an eV or, in the widest, by over 2 eV, so levels may lie further from one edge or both than is given, and one just inside the true gap may be missed. The edges' error also passes into the formation energies of charged states, and of those with a shallow or localised carrier.", "The chemical potentials rest on energies at 0 K in r²SCAN, by our DFT code, of the elements, the host and any competing phases, each relaxed within its symmetry and searched for lower magnetic states in small cells. Those phases were picked from lists of known and predicted crystals by earlier calculations and learned potentials' estimates, so one may have been missed. Unmeasured cells that seem to be only the host with a little of the guest weren't counted."], "on HSE06": ["Our DFT code then relaxed the perfect cell and five of the defect's structures in HSE06, on the same lattice. The perfect cell's atoms moved by up to 0.02 Å, which gained 0.03 eV, and the defect's structures were given the same moves beforehand. The valence-band top and the gap of 4.21 eV are HSE06's by our DFT code for the crystal's own cell, whose atoms were relaxed likewise, but on a k-mesh and with its symmetry kept. That widened the gap by 0.01 eV.", "At each structure's end our DFT code searched for a lower electronic state, with the net spin free. The atoms were held in that search, so it can miss a state that is lower only once they have moved. For the states that count it found none more than 0.03 eV lower.", "With r²SCAN, VASP also relaxed the states that are stable or nearly so in a larger supercell, of 160 atoms whose images lie 12.2 Å apart, and corrected them likewise. That changed their energies by +0.10 eV at +3, +0.15 eV at +2, +0.01 eV at +1, −0.06 eV at 0 and −0.10 eV at −1. HSE06 wasn't run in that cell, and its energies at those charges are given the same changes. A still larger cell might move a level by up to as much again, either way. Any other charge takes the change of the nearest one that was repeated.", "As the Fermi level rises through the gap, the defect's charge goes from +3 to +1, then −1. (+3/+1) lies 0.59 eV above the valence-band top and 3.62 eV below the conduction-band bottom. It takes more than one electron at once (negative U), and there the charge +2 lies 0.20 eV higher. (+1/−1) lies 2.82 eV above the valence-band top and 1.39 eV below the conduction-band bottom. It takes more than one electron at once (negative U), and there the charge 0 lies 0.41 eV higher.", "Counting from the valence-band top, the study from r²SCAN's energies, in HSE06's gap of 4.20 eV on r²SCAN's structure, has (+3/+2) at 0.43 eV; (+2/+1) at 0.55 eV; (+1/−1) at 2.79 eV.", "At a charge of −1, it has 5 O at 2.34 to 2.66 Å and 6 Ga at 2.37 to 2.82 Å, and one O atom has moved 1.2 Å away from it. At a charge of +1, it has 2 O at 1.83 to 1.86 Å. At a charge of +3, it has 2 O at 1.52 to 1.62 Å, and one Ga atom has moved 1.4 Å away from it.", "The defect's own relaxation in HSE06 gained 0.13 eV at +3, 0.06 eV at +2, 0.06 eV at +1, 0.07 eV at 0 and 0.04 eV at −1.", "The following capture's numbers are only for information, and aren't settled, since one of its two states isn't counted as stable. At a charge of −1 the defect can capture a hole from the valence-band top, which frees 2.41 eV. The atoms then move, by 6.3 amu^½ Å in mass-weighted distance, and give 1.59 eV to phonons, so the emission peaks at 0.82 eV. Of that relaxation, 0.34 eV is the correction for the cell's size, mostly for the ions' polarisation beyond it. The motion and its forces are only those within the cell. By the forces that set off that motion, the phonons' mean energy is 45 meV, and so the Huang–Rhys factor is 35. That makes the band 0.63 eV wide at half its height in the cold, and 0.75 eV at 300 K. The two states' parabolas cross 0.11 eV up, which is the classical barrier to capture without light. Any error in HSE06's gap passes into these energies. This capture is at the level (0/−1), 2.41 eV above the valence-band top and 1.80 eV below the conduction-band bottom. That isn't among the levels above, since the state at a charge of 0 misses being stable by 0.41 eV where it comes nearest. In that state, with one unpaired electron and 79% of the atoms' spin on one O and one Cl, it has 2 O at 2.12 to 2.45 Å and 3 Ga at 2.37 to 2.51 Å, and one O atom has moved 1.1 Å away from it.", "The search stops at a charge of +3, though the defect may have more electrons to lose. So a level may be missing where the Fermi level is low.", "In the study in r²SCAN, the last hole at a charge of +3 is bound hardly more deeply, if at all, than one that traps itself in the perfect crystal, which gains 0.68 eV with its self-interaction avoided. So it may belong or pass to the host, and that charge may not be stable. HSE06 often makes so wide a gap too narrow, by a few tenths of an eV or, in the widest, by over 2 eV, so levels may lie further from one edge or both than is given, and one just inside the true gap may be missed."], "on DD-RSH-CAM": ["Our DFT code then relaxed the perfect cell and five of the defect's structures in DD-RSH-CAM, on the same lattice. The perfect cell's atoms moved by up to 0.06 Å, which gained 0.18 eV, and the defect's structures were given the same moves beforehand. The valence-band top and the gap of 5.72 eV are DD-RSH-CAM's by our DFT code for the crystal's own cell, whose atoms were relaxed likewise, but on a k-mesh and with its symmetry kept. That widened the gap by 0.04 eV. DD-RSH-CAM's share of exact exchange falls from 100% at short range to 26% at long range, which is the inverse of the crystal's electronic permittivity, and is half way between at 0.3 Å.", "At each structure's end our DFT code searched for a lower electronic state, with the net spin free. The atoms were held in that search, so it can miss a state that is lower only once they have moved. For the states that count it found none more than 0.03 eV lower.", "With r²SCAN, VASP also relaxed the states that are stable or nearly so in a larger supercell, of 160 atoms whose images lie 12.2 Å apart, and corrected them likewise. That changed their energies by +0.10 eV at +3, +0.15 eV at +2, +0.01 eV at +1, −0.06 eV at 0 and −0.10 eV at −1. DD-RSH-CAM wasn't run in that cell, and its energies at those charges are given the same changes. A still larger cell might move a level by up to as much again, either way. Any other charge takes the change of the nearest one that was repeated.", "As the Fermi level rises through the gap, the defect's charge goes from +3 to +1, then −1. (+3/+1) lies 1.68 eV above the valence-band top and 4.04 eV below the conduction-band bottom. It takes more than one electron at once (negative U), and there the charge +2 lies 0.31 eV higher. (+1/−1) lies 3.82 eV above the valence-band top and 1.90 eV below the conduction-band bottom. It takes more than one electron at once (negative U), and there the charge 0 lies 0.22 eV higher.", "Counting from the valence-band top, the study from r²SCAN's energies, in HSE06's gap of 4.2 eV, has (+3/+2) at 0.43 eV; (+2/+1) at 0.55 eV; (+1/−1) at 2.79 eV. That puts (+3/+2) 3.77 eV, (+2/+1) 3.64 eV and (+1/−1) 1.40 eV below HSE06's conduction-band bottom.", "At a charge of −1, it has 5 O at 2.34 to 2.66 Å and 6 Ga at 2.37 to 2.82 Å, and one O atom has moved 1.1 Å away from it. At a charge of +1, it has 2 O at 1.81 to 1.84 Å. At a charge of +3, it has 2 O at 1.50 to 1.59 Å, and one Ga atom has moved 1.4 Å away from it.", "The defect's own relaxation in DD-RSH-CAM gained 0.44 eV at +3, 0.29 eV at +2, 0.22 eV at +1, 0.19 eV at 0 and 0.15 eV at −1.", "The following capture's numbers are only for information, and aren't settled, since one of its two states isn't counted as stable. At a charge of −1 the defect can capture a hole from the valence-band top, which frees 3.60 eV. The atoms then move, by 6.5 amu^½ Å in mass-weighted distance, and give 1.99 eV to phonons, so the emission peaks at 1.61 eV. Of that relaxation, 0.35 eV is the correction for the cell's size, mostly for the ions' polarisation beyond it. The motion and its forces are only those within the cell. By the forces that set off that motion, the phonons' mean energy is 49 meV, and so the Huang–Rhys factor is 41. That makes the band 0.73 eV wide at half its height in the cold, and 0.86 eV at 300 K. The two states' parabolas cross 0.33 eV up, which is the classical barrier to capture without light. Any error in DD-RSH-CAM's gap passes into these energies. This capture is at the level (0/−1), 3.60 eV above the valence-band top and 2.12 eV below the conduction-band bottom. That isn't among the levels above, since the state at a charge of 0 misses being stable by 0.22 eV where it comes nearest. In that state, with one unpaired electron and 64% of the atoms' spin on one O, it has 3 O at 2.12 to 2.58 Å and 3 Ga at 2.38 to 2.48 Å, and one O atom has moved 1.1 Å away from it.", "The search stops at a charge of +3, though the defect may have more electrons to lose. So a level may be missing where the Fermi level is low.", "In the study in r²SCAN, the last hole at a charge of +3 is bound hardly more deeply, if at all, than one that traps itself in the perfect crystal, which gains 0.68 eV with its self-interaction avoided. So it may belong or pass to the host, and that charge may not be stable. In our tests on oxides of Zn, Cd or main-group metals, DD-RSH-CAM's gap was usually wider than the measured one, in nine of them by 0.7 eV on average. So this gap may be too wide, and levels may lie nearer one edge or both than is given."]}, "run_times": ["HSE06 single point, with a search for lower states, in our DFT code (80 atoms): 228 s on 8 vCPUs (AMD EPYC).", "HSE06 relaxation, with a search for lower states, in our DFT code, 6 runs (80 to 81 atoms): 163 to 1,474 s each on 8 vCPUs (AMD EPYC, Intel Xeon).", "HSE06 band edges of the host in our DFT code (10 atoms): 18 s on 16 vCPUs (AMD EPYC).", "HSE06 relaxation of the host's own cell in our DFT code (10 atoms): 97 s on 8 vCPUs (Intel Xeon).", "HSE06 band edges of the host in our DFT code (10 atoms): 29 s on 8 vCPUs (AMD EPYC).", "DD-RSH-CAM single point, with a search for lower states, in our DFT code (80 atoms): 378 s on 8 vCPUs (AMD EPYC).", "DD-RSH-CAM relaxation, with a search for lower states, in our DFT code, 6 runs (80 to 81 atoms): 300 to 1,986 s each on 8 vCPUs (AMD EPYC, Intel Xeon).", "DD-RSH-CAM band edges of the host in our DFT code (10 atoms): 24 s on 16 vCPUs (AMD EPYC).", "DD-RSH-CAM relaxation of the host's own cell in our DFT code (10 atoms): 240 s on 8 vCPUs (Intel Xeon).", "DD-RSH-CAM band edges of the host in our DFT code (10 atoms): 210 s on 8 vCPUs (Intel Xeon).", "HSE06 single point, with a search for lower states, in our DFT code (81 atoms): 16 s on one H100.", "DD-RSH-CAM single point, with a search for lower states, in our DFT code (81 atoms): 22 s on one H200.", "HSE06 single point of a reference in our DFT code (2 atoms): 6 s on 8 vCPUs (AMD EPYC).", "r²SCAN single point, with a search for lower states, in our DFT code, 5 runs (80 to 81 atoms): 49 to 240 s each on 8 vCPUs (AMD EPYC, Intel Xeon).", "r²SCAN single point of a reference in our DFT code (2 atoms): 4 s on 8 vCPUs (AMD EPYC).", "G₀W₀ of the host in our DFT code (10 atoms): 16 s on 16 vCPUs (AMD EPYC).", "G₀W₀ of a doped supercell in our DFT code (81 atoms): 75 s on 16 vCPUs (AMD EPYC)."]}